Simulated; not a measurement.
{"formula": "Sr2GaAsTe5", "space_group": "Cmc2_1", "property": "Bader charges", "method": {"name": "r²SCAN+rVV10, with Bader's analysis of the density", "program": "our DFT code", "known_error": "In our tests on over 100 crystals, our DFT code's and VASP's mean charges of an element differed by 0.01 e in the median, and by about 0.3 e at most, in perchlorates, where our DFT code's match a calculation with all the electrons."}, "notes": ["Sites are numbered by element in the order of the structure's list, and are given only where an element's atoms differ by 0.05 e or more.", "A Bader charge is not an oxidation state: in a salt it's usually smaller, and in an alloy it also counts how the atoms share the space.", "Our own script averages the atoms' charges, and gives any maximum of the density on a bond between two like atoms of a non-metal or metalloid to those atoms.", "The values leave out spin–orbit coupling.", "The remaining notes are on the crystal's structure and ground state.", "Without spin–orbit coupling, a narrow gap in r²SCAN+rVV10 of a compound of Sb, Te, Hg or Tl can be too wide as well as too narrow."], "values": {"mean_charges_e": {"Sr": 1.48, "Ga": 0.68, "As": 0.27, "Te": -0.78}, "charges_of_unlike_sites_e": {"Te1": -0.65, "Te2": -0.69, "Te3": -0.66, "Te4": -0.87, "Te5": -1.04}, "mean_basin_volumes_Å3": {"Sr": 20.4, "Ga": 17.4, "As": 20.9, "Te": 41.1}}, "structure": {"cell": {"a": 4.316, "b": 19.699, "c": 13.385}, "sites": [["Sr", "4a", 0, 0.1104, 0], ["Sr", "4a", 0, 0.1282, 0.377], ["Ga", "4a", 0, 0.4322, 0.2393], ["As", "4a", 0, 0.2173, 0.6601], ["Te", "4a", 0, 0.0496, 0.6264], ["Te", "4a", 0, 0.2782, 0.0186], ["Te", "4a", 0, 0.3075, 0.3136], ["Te", "4a", 0, 0.3521, 0.6857], ["Te", "4a", 0, 0.4984, 0.9033]], "relaxed_in": "r²SCAN+rVV10", "starting_structure": "a calculated one from the Alexandria database"}, "ground_state": {"method": "r²SCAN+rVV10", "program": "our DFT code", "energy_above_hull_meV_per_atom": 33, "magnetic_order": "none"}, "run_times": {"this_property": ["Our DFT code, r²SCAN+rVV10 single point with Bader charges (18 atoms, 80 k-points): 29 s on 16 vCPUs (AMD EPYC)."]}}